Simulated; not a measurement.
{"formula": "CsYSiS4", "space_group": "P2_1", "property": "relaxed structure and formation energy", "method": {"name": "r²SCAN+rVV10", "program": "dft"}, "notes": ["A learned potential took the relaxation's first steps, and DFT finished it. No distortion of lower symmetry was looked for, except any that an order of spins or orbitals brings, so the crystal may be unstable against one.", "The hull is built from a list of measured and predicted phases of these elements, in the same method. Most of those were relaxed by a learned potential and then loosely by DFT, which in a few left the potential's cell as it was.", "In our tests the cohesive energies of 22 transition metals missed by 0.4 eV per atom on average, and a compound carries its elements' errors in proportion.", "A label such as S1 counts that element's sites, in the structure's order.", "The formation energy is relative to bcc Cs, hcp Y (ferromagnetic in r²SCAN+rVV10, unlike the real metal; the moments lower that metal by about 40 meV per Y atom), diamond Si and orthorhombic S₈.", "The gap in r²SCAN+rVV10 is typically 20 to 30% too narrow, by our tests."], "structure": {"cell": {"a": 6.327, "b": 6.669, "c": 9.316, "beta": 109.39}, "sites": [["Cs", "2a", 0.23, 0, 0.4369], ["Y", "2a", 0.2696, 0.9752, 0.9552], ["Si", "2a", 0.2909, 0.5126, 0.1657], ["S", "2a", 0.0789, 0.5658, 0.9394], ["S", "2a", 0.098, 0.507, 0.3106], ["S", "2a", 0.4663, 0.246, 0.7932], ["S", "2a", 0.4895, 0.2483, 0.1895]], "relaxed_in": "r²SCAN+rVV10", "before_relaxation": {"source": "a calculated one from the Open Quantum Materials Database", "space_group": "P2_1", "cell": {"a": 6.418, "b": 6.721, "c": 9.384, "beta": 108.14}, "sites": [["Cs", "2a", 0.2291, 0, 0.4366], ["Y", "2a", 0.2702, 0.9751, 0.9556], ["Si", "2a", 0.2827, 0.5135, 0.1624], ["S", "2a", 0.0784, 0.5722, 0.9396], ["S", "2a", 0.0866, 0.5075, 0.3064], ["S", "2a", 0.4755, 0.2442, 0.7952], ["S", "2a", 0.4796, 0.25, 0.185]]}}, "values": {"formation_energy_eV_per_atom": -1.691, "energy_above_hull_meV_per_atom": 0, "cohesive_energy_eV_per_atom": 4.87, "band_gap_eV": 3.23, "gap_is_direct": false, "least_direct_gap_eV": 3.26, "density_g_per_cm3": 3.39, "volume_Å3_per_atom": 26.48, "magnetic_order": "none", "dimensions_of_bonding": 3, "is_polar": true, "nearest_neighbours_Å": {"Si–S": 2.1, "Y–S": 2.76, "Cs–S": 3.43}, "neighbours": {"Cs": "9 S at 3.43 to 4.12 Å and 1 Si at 3.93 Å [1 more S at 4.54 Å]", "Y": "7 S at 2.76 to 2.97 Å", "Si": "4 S (1 at 2.10, 1 at 2.12 and 2 at 2.13 Å) [SiS₄ tetrahedron, angles 103 to 116°]", "S1": "1 Si at 2.12 Å, 2 Y at 2.76 and 2.97 Å and 1 Cs at 3.43 Å", "S2": "1 Si at 2.10 Å, 1 Y at 2.79 Å and 4 Cs (3 at 3.50 to 3.62 and 1 at 4.12 Å)", "S3 and S4": "1 Si at 2.13 Å, 2 Y at 2.79 to 2.89 Å and 2 Cs at 3.56 to 3.74 Å"}, "shortest_distances_of_other_pairs_Å": {"Y–Si": 3.34}, "lowest_mixture_of_other_formulas": [{"formula": "Cs2Si2S5", "space_group": "C2/c", "share_of_atoms": 0.643, "formation_energy_eV_per_atom": -1.208, "structure_is_by_analogy": true}, {"formula": "Y2S3", "space_group": "Pnma", "share_of_atoms": 0.357, "formation_energy_eV_per_atom": -2.427, "structure_is_from": "the Materials Project"}], "energy_above_that_mixture_meV_per_atom": -48}, "measured": ["Measured on CsYSiS4 (orthorhombic): band gap 3.8 eV.", "Measured on CsYSiS4 (orthorhombic): density 3.389 g/cm³ (calculated from X-ray cell)."], "notes_on_the_results": {"notes": ["Through its 7 S, Y shares edges with 2 Y and 3 Si, and corners with 2 Y and 1 Si. Through its 4 S, Si shares edges with 3 Y, and a corner with 1 Y. That count leaves out Cs.", "The Y₂S₃ in the mixture lies 10 meV per atom below a measured form, which is in space group P2_1/m (COD 4030479).", "Another structure of this formula, one built by analogy with a form of CsDySiS₄, in space group P2_12_12_1, is level with the crystal, and has nearly the same volume.", "No moments survive from a start with parallel spins.", "The band gap is indirect, from a point near k = (0.33, 0, 0.17) to the zone-boundary point k = (0.5, 0, −0.5). The least direct gap lies at the zone-boundary point k = (0.5, 0, −0.5). Here k is in the reciprocal axes of the conventional cell."], "on_the_method": {"known_error": "On compounds with a large volume per atom in our tests, it missed measured formation enthalpies by 0.06 eV per atom and volumes by 1.7% on average. Its competing phases and elements may have used any of our builds. Put on one zero, their energies agreed within 0.13 meV per atom in nine of ten, but about one magnetic run in fifty ended in another state."}}, "run_times": {"relaxation_and_ground_state": ["The learned potential PET-MAD, first guess at the structure, which DFT may not use (14 atoms): 11 s on 4 vCPUs (Intel Xeon).", "r²SCAN+rVV10 single point (14 atoms, 24 k-points, spin-polarised): 17 s on 4 vCPUs (AMD EPYC).", "r²SCAN+rVV10 single point (14 atoms, 120 k-points): 12 s on 16 vCPUs (AMD EPYC).", "r²SCAN+rVV10 relaxation (14 atoms, 24 k-points, 6 steps): 11 s on 16 vCPUs (AMD EPYC).", "r²SCAN+rVV10 single point with band energies (14 atoms, 24 k-points, bands at 87 k-points): 11 s on 16 vCPUs (AMD EPYC).", "r²SCAN+rVV10 single point with band energies, 2 runs (14 atoms, 24 k-points): 15 s (bands at 11 k-points) and 16 s (bands at 16 k-points) on 4 vCPUs (AMD EPYC).", "Together these used 13 vCPU-minutes."]}}